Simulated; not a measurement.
{"title": "Diffusion of Au through ε-TaN, by Ta vacancies", "series": ["Au in conducting nitrides, on a metal's site", "Guests in ε-TaN, on the Ta site"], "method": "Plane-wave PAW DFT in our DFT code, in a neutral periodic cell of the ideal crystal, of fixed size, at 0 K, with no zero-point energy or spin–orbit coupling. The learned potential PET-OMat-S 1.0 proposed starting structures, and gives none of the values. r²SCAN relaxed them with quicker settings: a 2×2×2 k-mesh, a smearing of 0.2 eV, coarser grids, larger cores for a host's late metals, and plane waves that fade out around 390 eV. r²SCAN's energies are single points at those structures, on a 5×4×4 mesh (interpolated from a coarser one) with that cutoff at 510 eV and a search for lower electronic and magnetic states, and are extrapolated from a smearing of 0.1 eV to none. PBEsol, RPBE and optB86b-vdW gave single points on the coarse mesh, with spin only where r²SCAN has moments and with those structures stretched to each one's own lattice, and take r²SCAN's correction for the mesh. Tantalum has 13 valence electrons.", "search": "The potential found 29 forms and tried 109 paths between them. r²SCAN then made 24 relaxations, screened the saddles that could matter by single points, and made 19 climbing-image elastic bands, from bent starts. No saddle's vibrations were calculated. The search allows one vacancy, within 6.1 Å of the guest, and at most one host atom on a wrong site, so it leaves out clusters of vacancies. This is diffusion through the perfect lattice, while in a real film grain boundaries are often much faster.", "definitions": "The migration barrier is the highest saddle of the lowest path found on which the guest can travel without end, over the defect's lowest form. The pair has to travel as a whole, so the vacancy must also get round the guest, or leave it and come back. A binding energy is positive where the two attract. The activation energies are the highest saddle over the lone guest on its site, with and without the cost of making the vacancy, and hold at low temperature while few guests are paired. But where a vacancy costs less than the binding energy, most guests on these sites are paired in equilibrium, so the one with equilibrium vacancies counts from the pair, and equals the migration barrier. Clusters aren't allowed for. A guest that prefers another sort of site has to pay that difference too. A removed host atom goes to a reservoir at either of two limits. Each is where the host meets that pure element (body-centred cubic Ta; N₂ gas) or, if that comes first, where the other element's vacancies cost nothing. Each method has its own limits, which are named as in r²SCAN. These are outer bounds, which ignore antisites, the host's other compounds and any that the guest would form. A relaxation volume is by how much the defect would swell the crystal at a fixed shape (which the bulk modulus also assumes), and directions are on the conventional cell's three axes.", "known_errors": "Against measurements, the main method's activation energies with equilibrium vacancies, taken at a pure element's chemical potential or midway between the two and not at these records' narrower limits, were 51% off on average (2.25 eV, and at worst 101% too high, for Mo in MoSi₂) for 10 cases in TiC, ZrC, NbC, NiAl, MoSi₂, TiSi₂, CoSi₂ and TiN, and 9 were too high. That misses our mark for the values. The other functionals erred alike. The cell's size and the search's limits explain a part. The rest, which wasn't tested, is probably that real samples are off stoichiometry, and diffuse by clusters of defects or along boundaries. So diffusion in a real film may be many decades faster. The barrier wasn't checked apart from the other terms. In tests, a final mesh 1.6 times as dense moved 9 barriers by 0.01 eV on average (0.4% of their size, and 0.03 eV at most), and 21 vacancies' formation energies by 0.03 eV on average (1.4% of their size, and 0.13 eV at most). Cells of twice the size moved 14 barriers by 0.09 eV on average (3.0% of their size, and 0.39 eV at most), and 12 vacancies' formation energies by 0.07 eV on average (2.3% of their size, and 0.29 eV at most). VASP in our DFT code's place moved 7 barriers by 0.01 eV on average (0.3% of their size, and 0.02 eV at most), and 4 vacancies' formation energies by 0.01 eV on average (0.3% of their size, and 0.02 eV at most). The search can miss a lower path or form. Of 53 routes that a test searched again, twice as hard and with other potentials, 4 ended with a saddle or a resting form over 0.1 eV lower, and 2 with one that much higher, by up to 23% of the barrier. Binding energies are less sure in proportion. The denser mesh moved 7 of them by 0.03 eV on average (9% of their size, and 0.06 eV at most), and the larger cells moved 10 by 0.04 eV (10%, and 0.14 eV at most).", "host": {"name": "ε-TaN", "structure": "the hexagonal ε phase", "space_group": "P-62m (189)", "r²SCAN lattice constants, Å": [5.201, 5.201, 2.909], "r²SCAN bulk modulus, GPa": 324, "supercell": "270 sites, at least 14.55 Å from their images", "formation energy, eV per atom": {"r²SCAN": -1.35, "PBEsol": -1.34, "RPBE": -0.98, "optB86b-vdW": -1.34}, "r²SCAN mean Bader charges, e": {"Ta": 1.72, "N": -1.72}, "r²SCAN chemical potentials, in eV from the pure elements'": {"Ta-rich": {"Ta": 0.0, "N": -2.7}, "N-rich": {"Ta": -2.7, "N": 0.0}}}, "values": {"migration barrier, eV": {"r²SCAN": 4.16, "PBEsol": 4.2, "RPBE": 3.8, "optB86b-vdW": 4.02}, "vacancy's formation energy, eV": {"against pure Ta": {"r²SCAN": 2.78, "PBEsol": 2.95, "RPBE": 2.15, "optB86b-vdW": 2.82}, "Ta-rich": {"r²SCAN": 2.78, "PBEsol": 2.95, "RPBE": 2.15, "optB86b-vdW": 2.82}, "N-rich": {"r²SCAN": 0.08, "PBEsol": 0.26, "RPBE": 0.19, "optB86b-vdW": 0.14}}, "activation energy with equilibrium vacancies, eV": {"Ta-rich": {"r²SCAN": 6.63, "PBEsol": 6.78, "RPBE": 5.82, "optB86b-vdW": 6.52}, "N-rich": {"r²SCAN": 4.16, "PBEsol": 4.2, "RPBE": 3.85, "optB86b-vdW": 4.02}}, "binding energy of the lowest pair, eV": {"r²SCAN": 0.32, "PBEsol": 0.37, "RPBE": 0.14, "optB86b-vdW": 0.32}, "activation energy at a fixed concentration of vacancies, eV": {"r²SCAN": 3.85, "PBEsol": 3.84, "RPBE": 3.66, "optB86b-vdW": 3.7}, "the path's highest hop that moves the guest": {"in which": "an atom of Ta moves 3.35 Å and the guest moves 1.96 Å", "its top over the lowest pair, eV": {"r²SCAN": 4.16, "PBEsol": 4.09, "RPBE": 3.8, "optB86b-vdW": 4.0}}, "directions": "That barrier is for travel along [0 0 1] or any equivalent. A vacancy that goes further than 6.1 Å from the guest wasn't tried, and might open more directions at that barrier.", "migration barrier in all three dimensions (an upper bound), eV": {"r²SCAN": 6.15, "PBEsol": 6.44, "RPBE": 5.58, "optB86b-vdW": 6.15}, "agreement": "r²SCAN, PBEsol, RPBE and optB86b-vdW put the migration barrier from 3.80 to 4.20 eV, a spread of 10% of r²SCAN's value."}, "rates": {"about": "Each is log₁₀ of a rate in s⁻¹, as ν exp(−E/kT) with that functional's energy. ν is 2.6 THz, the frequency in a sine-shaped well of the limiting hop's r²SCAN height, length and mass. That leaves out the entropy and the number of equivalent hops, which can add two or more decades, and an error of 0.1 eV is 0.75 decades at 400 °C.", "one pair's passages over the highest saddle": {"100 °C": {"r²SCAN": -43.8, "PBEsol": -44.4, "RPBE": -38.9, "optB86b-vdW": -41.9}, "400 °C": {"r²SCAN": -18.7, "PBEsol": -19.1, "RPBE": -16.0, "optB86b-vdW": -17.7}, "800 °C": {"r²SCAN": -7.1, "PBEsol": -7.3, "RPBE": -5.4, "optB86b-vdW": -6.5}}}, "the lowest form, in r²SCAN": {"form": "The guest lies off the sites, 0.9 Å from the nearest. Empty sites: Ta (0.9 Å from the guest), Ta (2.0 Å from the guest).", "guest's nearest atoms' distances, Å": {"N": [2.27, 2.27, 2.27, 2.92, 2.92, 2.93]}, "guest's Bader charge, e": 0.11, "guest's Bader volume, Å³": 19.5, "guest's moment, μB": 0.0, "relaxation volume, Å³": -2.8, "atoms around the guest (x y z from it, Å)": "N 2.09 0.00 0.88; N -1.05 1.82 0.88; N -1.05 -1.82 0.88; N 2.12 0.00 -2.01; N -1.06 1.84 -2.01; N -1.06 -1.84 -2.01; Ta -2.58 1.53 -0.57; Ta -2.58 -1.53 -0.57; Ta 2.62 -1.47 -0.57; Ta 2.62 1.47 -0.57; Ta -0.03 -3.00 -0.57; Ta -0.03 3.00 -0.57; N 1.57 2.72 0.89; N 1.57 -2.72 0.89; N -3.14 0.00 0.89"}, "the highest saddle, in r²SCAN": {"on a hop in which": "an atom of Ta moves 3.35 Å and the guest moves 1.96 Å", "guest's nearest atoms' distances, Å": {"N": [2.1, 2.1, 2.54], "Ta": [2.65, 2.72]}, "guest's Bader charge, e": -0.32, "guest's Bader volume, Å³": 18.4, "guest's moment, μB": 0.0, "relaxation volume, Å³": 1.4, "atoms around the guest (x y z from it, Å)": "N -1.34 -1.57 0.35; N 2.03 0.41 0.35; N -1.21 2.16 0.56; Ta 0.00 1.43 2.24; Ta -0.20 0.35 -2.69; N 1.39 -2.40 0.33; Ta -0.21 -2.68 -1.13; Ta 2.43 -1.15 -1.13; N -1.23 -1.42 -2.58; N 1.84 0.36 -2.59; Ta 2.42 -1.12 1.77; Ta -0.24 -2.65 1.79; Ta -2.83 -1.16 -1.12; Ta 2.46 1.88 -1.15; N -3.35 0.35 0.36; N 1.47 3.05 0.28; Ta -2.77 1.85 -1.06; N -1.19 2.11 -2.52"}, "path": {"about": "Energies here are r²SCAN's with the quicker settings, over form A, which is the lowest with the final ones. These hops can be repeated without end, and each round advances the guest by 2.91 Å along [0 0 1] on average.", "forms": {"A": {"energy, eV": 0.0, "form": "The guest lies off the sites, 0.9 Å from the nearest. Empty sites: Ta (0.9 Å from the guest), Ta (2.0 Å from the guest)."}, "B": {"energy, eV": 0.15, "form": "The guest is on a site of Ta, 0.52 Å from its centre. Empty site: Ta (2.9 Å from the guest)."}}, "hops": [{"from": "A", "to": "A", "in which": "the guest moves 1.12 Å", "top, eV": 0.18}, {"from": "A", "to": "B", "in which": "an atom of Ta moves 3.35 Å and the guest moves 1.96 Å", "top, eV": 4.05}, {"from": "B", "to": "B", "in which": "an atom of Ta moves 2.69 Å", "top, eV": 3.94}, {"from": "B", "to": "A", "in which": "an atom of Ta moves 3.35 Å and the guest moves 1.96 Å", "top, eV": 4.05}]}, "run_times": ["r²SCAN relaxation of the perfect supercell, in our DFT code (270 atoms): 568 s on 16 vCPUs (AMD EPYC).", "r²SCAN single points at the full cutoff, on the fine mesh with a search for lower electronic states, and on the coarse mesh, in our DFT code, 2 runs (269 to 270 atoms): 63 to 91 s each on one H200.", "single points in PBEsol, RPBE, optB86b-vdW, in our DFT code, 3 runs (269 to 270 atoms): 1,193 to 1,600 s each on 8 vCPUs (AMD EPYC, Intel Xeon).", "relaxations of a reference crystal or molecule in each functional, in our DFT code, 8 runs (1 to 6 atoms): 5 to 84 s each on 8 vCPUs (AMD EPYC, Intel Xeon).", "a search for forms and paths with the learned potential PET-OMat-S 1.0, which only proposes structures (269 atoms): 3,631 s on 8 vCPUs (AMD EPYC).", "a stretch of the search for the lowest path, which is many r²SCAN relaxations and elastic bands, in our DFT code, 10 runs (269 atoms): 2,762 to 13,344 s each on 16 vCPUs (AMD EPYC, Intel Xeon).", "a stretch of the search for the lowest path, which is many r²SCAN relaxations and elastic bands, in our DFT code (269 atoms): 1,271 s on one H100.", "r²SCAN single points at the full cutoff, on the fine mesh with a search for lower electronic states, and on the coarse mesh, in our DFT code, 4 runs (269 atoms): 74 to 113 s each on one H100.", "single points in PBEsol, RPBE, optB86b-vdW, in our DFT code (269 atoms): 120 s on one H100.", "a search for single sites' forms with the learned potential PET-OMat-S 1.0, which only proposes structures, 2 runs (269 to 270 atoms): 380 to 2,452 s each on 4 vCPUs (AMD EPYC, Intel Xeon).", "r²SCAN relaxations of one site, in our DFT code, 2 runs (269 to 270 atoms): 1,953 to 2,383 s each on 8 vCPUs (AMD EPYC).", "r²SCAN single points at the full cutoff, on the fine mesh with a search for lower electronic states, and on the coarse mesh, in our DFT code (270 atoms): 3,088 s on 32 vCPUs (Intel Xeon)."]}